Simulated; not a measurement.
{"formula": "ZrMoSi", "space_group": "Pnma", "property": "pair of antisites", "of": {"defect": "Mo and Zr on each other's sites", "charge": 0}, "method": {"name": "r²SCAN supercell, relaxed in a fixed cell", "program": "dft", "known_error": "It wasn't checked against measurement; in our tests larger cells changed it by up to 0.52 eV, and may change it by more where the two atoms aren't neighbours or leave their sites."}, "notes": ["Two nearby atoms of unlike elements, from among Mo, Si and Zr, were exchanged in a supercell of 48 atoms that repeats every 9.9 Å, and all atoms were relaxed in the fixed cell."], "structure": {"cell": {"a": 6.979, "b": 3.527, "c": 8.219}, "sites": [["Zr", "4c", 0.0432, 0.25, 0.1679], ["Mo", "4c", 0.131, 0.25, 0.561], ["Si", "4c", 0.257, 0.25, 0.8631]], "relaxed_in": "r²SCAN", "starting_structure": "a calculated one from the Materials Project"}, "values": {"energy_to_exchange_two_nearby_atoms_eV": 1.62}, "ground_state": {"method": "r²SCAN", "program": "dft", "energy_above_hull_meV_per_atom": 0, "magnetic_order": "none"}, "notes_on_the_results": {"notes": ["The cheapest pair is Mo–Zr (3.01 Å), whose exchange takes 1.62 eV.", "The mean distance to the atoms that were nearest to each site goes from 2.64 to 2.71 Å with Zr on Mo's site (2 Mo and 4 Si, which end at 2.59 to 2.84 Å) and from 2.85 to 2.82 Å with Mo on Zr's site (1 Zr, 1 Mo and 5 Si, which end at 2.65 to 3.05 Å).", "A learned potential (PET-OMat) gave DFT its first guesses, and found no other low minimum by pushing the atoms around this pair, leaving aside any in which it goes back. Also relaxed: Mo–Zr (3.09 Å), 0.11 eV higher; Mo–Zr (3.44 Å), 0.21 eV higher; Mo–Zr (3.29 Å), 0.23 eV higher. Part of that comparison is only on the relaxation's coarser k-points. Further pairs were relaxed only with that potential, which puts Mo–Si (2.63 Å), Mo–Si (2.68 Å), Mo–Si (2.52 Å) and 3 more higher, though it can misrank them."]}, "run_times": {"this_property": ["The learned potential PET-OMat, relaxations of a supercell with an antisite pair (48 atoms, 10 defect positions): 27 s on 16 vCPUs (AMD EPYC).", "r²SCAN relaxation in a fixed cell, 5 runs (48 atoms, 3×3×3 k-mesh): from 28 s to 60 s (both of those: 5 steps) on 16 vCPUs (AMD EPYC), summing to 3.9 min.", "r²SCAN single point, 11 runs: from 14 s (12 atoms, 864 k-points) to 3.4 min (48 atoms, 6×6×6 k-mesh) on 16 vCPUs (AMD EPYC), summing to 15 min.", "r²SCAN single point (12 atoms, 108 k-points): 11 s on 4 vCPUs (AMD EPYC).", "Together these used 5.1 vCPU-hours.", "Its runs, timed or not, include those on the perfect crystal."]}}